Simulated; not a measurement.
{"formula": "Y2PdGe3", "space_group": "Fmmm", "property": "electric field gradients and quadrupole couplings", "method": {"name": "r²SCAN", "program": "our DFT code", "known_error": "In our tests on 74 crystals, 83 quadrupole couplings of various elements lay typically 10% from the measured ones, and within 25% four times in five, though small ones can be far off."}, "notes": ["The gradients are for atoms at rest. Vzz is the tensor's principal value of largest size. A coupling is the size of eQVzz/h, for the isotope's tabulated quadrupole moment Q (Stone, IAEA, INDC(NDS)-0833, 2021). A site's number counts its element's sites in the structure's order.", "The gradient at Pd is what is left of large parts that cancel. In our repeats of gradients over 0.3 × 10²¹ V/m² that passed our other checks, our DFT code's and VASP's sizes differed by over a quarter at 3 of 36 sites of Pd and 12 of 55 of Pt."], "caution": "Some of these results are doubtful; see the notes after them.", "values": {"sites": {"Y1": {"Vzz_1e21_V_per_m2": 2.15, "asymmetry": 0.14}, "Y2": {"Vzz_1e21_V_per_m2": -2.02, "asymmetry": 0.49}, "Pd": {"Vzz_1e21_V_per_m2": 3.77, "asymmetry": 0.13, "isotope": "105Pd", "quadrupole_coupling_size_MHz": 60.1, "highest_NQR_line_MHz": 18.0}, "Ge1": {"Vzz_1e21_V_per_m2": 7.58, "asymmetry": 0.37, "Vzz_axis": "along b", "isotope": "73Ge", "quadrupole_coupling_size_MHz": 35.9, "highest_NQR_line_MHz": 5.92}, "Ge2": {"Vzz_1e21_V_per_m2": 7.03, "asymmetry": 0.21, "Vzz_axis": "at 88° to its shortest bond (to Pd)", "isotope": "73Ge", "quadrupole_coupling_size_MHz": 33.3, "highest_NQR_line_MHz": 5.54}}}, "structure": {"cell": {"a": 8.15, "b": 8.379, "c": 14.51}, "sites": [["Y", "8f", 0.25, 0.25, 0.25], ["Y", "8g", 0.246, 0, 0], ["Pd", "8i", 0, 0, 0.3329], ["Ge", "8i", 0, 0, 0.1673], ["Ge", "16m", 0, 0.2468, 0.4162]], "relaxed_in": "r²SCAN", "starting_structure": "a calculated one from the Alexandria database"}, "ground_state": {"method": "r²SCAN", "program": "our DFT code", "energy_above_hull_meV_per_atom": 2, "magnetic_order": "none"}, "notes_on_the_results": {"notes": ["By Löwdin's projections, Ge1's p orbital along the axis of Vzz holds 0.87 electrons, and the two across it 1.11 each on average; Ge2's p orbital along the axis of Vzz holds 0.87 electrons, and the two across it 1.10 each on average. These counts move charge from anions to cations, so they compare only between sites with like neighbours, and to about 0.03 electron. In our tests such counts followed large changes of a gradient, but not always those of about 10%.", "At Y1, Y2 and Pd, a coarser mesh of k-points may change the gradient by up to a quarter, or by 0.04 × 10²¹ V/m² where it is small."]}, "run_times": {"this_property": ["Our DFT code, r²SCAN single point with electric field gradients, 2 runs (12 atoms): 6 s (360 k-points) and 16 s (864 k-points) on 16 vCPUs (AMD EPYC).", "Our DFT code, r²SCAN single point (12 atoms, 360 k-points): 11 s on 16 vCPUs (AMD EPYC).", "Together these used 8.8 vCPU-minutes."]}}